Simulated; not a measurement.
{"formula": "Al2MoO6", "space_group": "P4_2/mnm", "property": "point defect", "of": {"defect": "interstitial O"}, "method": {"name": "HSE06 supercell at one k-point, with the atoms held where r²SCAN left them after a search in PBEsol, and corrected for its size", "program": "VASP 6.6.1, with our DFT code for the band gap and the permittivities, and pydefect 0.10.1 for the correction"}, "notes": ["Charges from 0 to −2 were calculated, in a supercell of 90 atoms whose images lie 9.7 Å apart. There, at one mean-value k-point, away from Γ, VASP relaxed eight defect structures with PBEsol, and then, with r²SCAN, the best at each charge that the defect held. A relaxation stops, often at its first step in the second functional, once it is predicted to gain under 4 meV more in the first or 8 meV in the second, and that gain is counted. One that runs out of steps may have up to 50 meV left. The size correction (after Kumagai and Oba) uses a static permittivity of 25.", "VASP then ran HSE06 on one of the defect's structures and on the perfect cell, with the atoms held. Those are the states that were stable in r²SCAN or might become so, and the hybrid hasn't tested any other charge. The valence-band top is the perfect cell's highest level, moved by r²SCAN's step from its k-point to the true top, and the gap of 2.2 eV is HSE06's by our DFT code.", "Only its likeliest places were calculated, so a lower one may have been missed. Only the nearest neighbours are listed, so longer bonds may be left out.", "The remaining notes are on the crystal's structure and ground state.", "The gap in r²SCAN is typically 20 to 30% too narrow, by our tests."], "caution": "Some of these results are doubtful; see the notes after them.", "values": {"host_band_gap_eV": 2.21, "stable_charges": [0], "further_charges_may_be_stable": true, "transition_levels": []}, "structure": {"cell": {"a": 4.487, "c": 8.572}, "sites": [["Al", "4e", 0, 0, 0.336], ["Mo", "2a", 0, 0, 0], ["O", "4f", 0.305, 0.305, 0], ["O", "8j", 0.3019, 0.3019, 0.3338]], "relaxed_in": "r²SCAN", "starting_structure": "a calculated one from the Alexandria database"}, "ground_state": {"method": "r²SCAN", "program": "our DFT code", "energy_above_hull_meV_per_atom": 60, "magnetic_order": "none"}, "notes_on_the_results": {"notes": ["The defect is neutral at every Fermi level, with no level found in the gap. No positive state was found to be stable in the gap. No negative state was found to be stable in the gap.", "Counting from the valence-band top, the study from r²SCAN's energies, in the same gap, has no level in the gap.", "At a charge of 0, it has 1 O at 1.44 Å, and one O atom has moved 0.7 Å away from it.", "At a charge of 0, HSE06 leaves a force of 1.6 eV/Å, net of any in the perfect cell, on an atom, so that state might gain up to some tenths of an eV by relaxing.", "No run was made at a positive charge, since the search stops where PBEsol shows no level of the defect's own for more holes, so such a state isn't ruled out."], "on_the_method": {"known_error": "This sort of defect wasn't checked systematically, but donors' levels deeper than 0.1 eV were 0.3 eV from measured ones on average, and anion vacancies' 0.5 eV."}}, "run_times": {"this_property": ["Our DFT code, r²SCAN single point (18 atoms, 75 k-points): 9 s on 4 vCPUs (AMD EPYC).", "Our DFT code, HSE06 single point (18 atoms, 108 k-points): 31 s on 16 vCPUs (AMD EPYC).", "Our DFT code, r²SCAN single point with band energies (18 atoms, 128 k-points, bands at 4 k-points): 13 s on 4 vCPUs (Intel Xeon Platinum 8375C).", "Our DFT code, r²SCAN DFPT Γ-point phonons, permittivity and Born charges with their ground state (18 atoms, 128 k-points, further k-points of its own for the field's response): 5 s on one H100 GPU.", "pydefect, finite-size charge corrections, 3 runs: 2 to 3 s each on 4 vCPUs (AMD EPYC), summing to 7 s.", "Its runs, timed or not, include those on the perfect crystal, and the semilocal search for the defect's structures."]}}